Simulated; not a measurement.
{"formula": "Y3Mn2N6", "space_group": "I4/mmm", "property": "magnetocrystalline anisotropy and orbital moments", "method": {"name": "r²SCAN with spin–orbit coupling, in the projected form, by second variation, summed by tetrahedra", "program": "dft", "known_error": "On 20 ferromagnetic metals in our tests, given their measured structures and orders, it had the measured easy direction for 16 and the anisotropy constant within a factor of two for 10, but another order can reverse its sign. r²SCAN has no unique form for spins that can tilt. On 60 random magnets with small cells, in the DFT code but with smearing, older PAW data and coarser k-meshes, the spin–orbit part in its multicollinear form, which we trust less, differed from the projected form's by a median of 21%, and had the other sign for 6. In the projected form, second variation came within 10% of self-consistent runs for 56 of the 58 of those that had both."}, "notes": ["The anisotropy is for 0 K, and includes the dipolar energy. We haven't tested the orbital moments against measurements.", "An element's sites are numbered as they come in the structure.", "The remaining notes are on the crystal's structure and ground state.", "r²SCAN can give a metal moments that are too large, or that the real one lacks, and can choose the wrong order."], "values": {"anisotropy_constant_MJ_per_m3": 0.094, "anisotropy_energy_meV_per_magnetic_atom": 0.039, "easy_axis": "c", "direction_is_clear_of_the_k_point_error": true, "orbital_moments_μB": {"spins along c": {"Mn": -0.011, "N2": 0.002}, "spins along a": {"Mn": -0.009, "N2": 0.0}}}, "structure": {"cell": {"a": 3.737, "c": 18.9}, "sites": [["Y", "2a", 0, 0, 0], ["Y", "4e", 0, 0, 0.1788], ["Mn", "4e", 0, 0, 0.3951], ["N", "4e", 0, 0, 0.3009], ["N", "8g", 0, 0.5, 0.0845]], "relaxed_in": "r²SCAN", "starting_structure": "a calculated one from the Alexandria database"}, "ground_state": {"method": "r²SCAN", "program": "dft", "energy_above_hull_meV_per_atom": 104, "magnetic_order": "antiferromagnetic"}, "notes_on_the_results": {"notes": ["In the calculated order, spins are parallel out to 3.74 Å, and opposed in all of the Mn–Mn pairs at 3.97 Å and in none at 5.29 Å. The real crystal's pattern can be another.", "Spin–orbit coupling is added to the collinear state by second variation. In r²SCAN the spin moments within atomic spheres are Mn ±2.09 μB.", "The easy axis is c. Spins at right angles to it, along a, cost 0.0388 meV per magnetic atom more, so K = 0.094 MJ/m³, to within about 0.020 from the k-points and how they are summed.", "In meV per magnetic atom, the energy along a less that along c is made of +0.093 from spin–orbit coupling in second variation with smearing, −0.003 from removing the smearing and −0.051 from the dipolar fields between the atoms (without a sample's shape). Half the change in each element's spin–orbit energy is Y +0.009, Mn +0.079, N +0.003. That splits what two elements cause together equally between them, and would add up to the first part if second order were exact.", "Orbital moments are means over a site's atoms, projected on orthogonalised (Löwdin) atomic orbitals, in second variation, and positive where parallel to the atom's spin.", "The dipolar part is summed over the spin density of the run without spin–orbit coupling. It leaves out each atom's field on itself, taking an atom to be all the points that lie nearest to it. With touching spheres as the atoms, it would be −0.052 meV per magnetic atom, in place of −0.051.", "In its projected form, r²SCAN sees the spin density only along the direction that is being tested, so a tilt of the spins away from that direction has no exchange field.", "The finest k-mesh has 2,304 points. The directions' energies are summed on it by tetrahedra, which have no smearing but converge more slowly with the k-mesh. The density, the spin and orbital moments and the elements' shares have a Gaussian smearing of 0.1 eV. The PAW data and the cutoff, of 561 eV, are the defaults of the DFT code."]}, "run_times": {"this_property": ["r²SCAN single point (11 atoms, 288 k-points, spin-polarised): 72 s on 4 vCPUs (Intel Xeon).", "NumPy and SciPy, dipolar sum over the spin density: 14 s on 4 vCPUs (Intel Xeon).", "r²SCAN single point with force-theorem magnetic anisotropy, continued from the converged state (11 atoms, 288 k-points, 2,304-point k-mesh for the non-self-consistent bands, spin-polarised): 8.2 min on 4 vCPUs (Intel Xeon).", "Together these used 38 vCPU-minutes."]}}